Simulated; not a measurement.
{"formula": "ZnTa2O6", "space_group": "Pbcn", "property": "quasiparticle band gap", "method": {"name": "G₀W₀ from r²SCAN with the DFT code's correction for the incomplete basis and the self-energy's off-diagonal terms, without phonons or spin–orbit coupling, but for the values that name the coupling", "program": "The DFT code, with the basis correction and the off-diagonal terms from", "known_error": "In our tests on 8 compounds of Zn, G₀W₀ from r²SCAN with the basis correction and the self-energy's diagonal alone missed 4 measured band gaps by 0.3 eV on average (by 11% in the median) and by 0.6 at worst, and was too wide in 3 and too narrow in 1. It lay from 0.13 eV below to 1.20 eV above the 4 measured optical gaps, which excitons can lower, and differed from them by 18% in the median. Spin–orbit coupling was included in those tests. This record also has the off-diagonal terms, which usually narrow the gaps of Zn's oxides. With them and with spin–orbit coupling, in 3 compounds of Zn, G₀W₀ from r²SCAN missed 3 measured band gaps by 0.2 eV on average (by 9% in the median) and by 0.3 at worst, and was too wide in 2 and too narrow in 1."}, "notes": ["The quasiparticles' weights and the gaps between the same states are interpolated between the mesh's points, where other states can leak into them, and so are only rough.", "For the gap with spin–orbit coupling, each band edge is moved as the coupling moves it in r²SCAN.", "Excitons absorb light below this gap: by some tens of meV in a covalent semiconductor, by up to several tenths of an eV in an oxide, and by 1 to 4 eV where molecular ions or separate groups, such as NO₂⁻ or VO₄³⁻, hold them.", "Coordinates of k are in the reciprocal axes of the conventional cell."], "caution": "Some of these results are doubtful; see the notes after them.", "structure": {"cell": {"a": 4.707, "b": 17.119, "c": 5.059}, "sites": [["Zn", "4c", 0, 0.1022, 0.25], ["Ta", "4c", 0, 0.444, 0.25], ["Ta", "4c", 0, 0.7802, 0.25], ["O", "8d", 0.2187, 0.4646, 0.5719], ["O", "8d", 0.2299, 0.1286, 0.5987], ["O", "8d", 0.239, 0.2106, 0.0738]], "relaxed_in": "r²SCAN", "starting_structure": "a measured one from the Crystallography Open Database"}, "values": {"band_gap_eV": 4.96, "gap_type": "indirect, but nearly direct", "valence_top_at": "near k = (0.29, 0, 0.4)", "conduction_bottom_at": "near k = (0, 0, 0.33)", "least_direct_gap_eV": 5.02, "least_direct_gap_at": "near k = (0, 0, 0.21)", "numerical_error_eV": 0.25, "quasiparticle_weight_at_valence_top": 0.76, "quasiparticle_weight_at_conduction_bottom": 0.8, "gap_between_the_same_states_in_r²SCAN_eV": 3.65, "gap_between_the_same_states_with_bare_exchange_eV": 14.3, "band_gap_with_spin_orbit_eV": 4.87, "gap_type_with_spin_orbit": "indirect", "least_direct_gap_with_spin_orbit_eV": 4.95}, "measured": ["Measured: band gap 4.36 eV."], "ground_state": {"method": "r²SCAN", "program": "dft", "energy_above_hull_meV_per_atom": 0, "band_gap_eV": 3.53, "band_gap_with_spin_orbit_eV": 3.44, "magnetic_order": "none"}, "notes_on_the_results": {"notes": ["Other k-points, in another valley or along a flat band, lie so near an edge in energy that whether the gap is direct is too close to tell. Taken at face value, the valence band is about as high at a point near k = (0.36, 0.25, 0.1) as at a point near k = (0.29, 0, 0.4).", "In r²SCAN the valence-band top is at a point near k = (0, 0, 0.15), where G₀W₀'s band is too near its own top to tell which is higher.", "In r²SCAN, G₀W₀'s two edge states come out about 0.1 eV farther apart than r²SCAN's own band edges, either because they are other states or because their levels are interpolated.", "On 18 k-points, with the screening and the empty bands cut off at 100 eV, G₀W₀'s gap is an unconverged 4.80 eV between the two states that form the edges with the basis correction, but before the bands mix. Extrapolating the mesh, from 9 and 18 points, changes that by 0.00 eV. The DFT code's own correction for the incomplete basis, taken from two further runs on that finer mesh, one without it and one with it and with the program's own choice of bands and screening cutoff, changes it by +0.20 eV. The self-energy's off-diagonal terms, which let the bands mix, are from one more run on that mesh, and change the gap by −0.04 eV. An edge lies between the mesh's points, where the correction is interpolated. The numerical error is about ±0.25 eV, mostly from the basis. The basis's share of that error isn't measured for this crystal, but is taken as 40% of the correction, and at least 0.25 eV. That of the mixing isn't estimated, and is left out.", "Where r²SCAN mixes Zn's filled 3d levels into the valence top, the off-diagonal terms can undo part of that and raise the top, though no second code has checked by how much.", "The weights Z, the gaps between the same states and any remark on the bands' order are for the states before they mix.", "The compact d levels of Zn converge very slowly with the basis in GW, so where they form a band edge, the gap rests on the DFT code's correction for that basis, and may be off by a few tenths of an eV. Its accuracy isn't established for Zn, where the error may be larger.", "The quasiparticle equation is linearised, but for the off-diagonal terms' effect, which is the difference between its roots with and without them. The weights Z are from the runs without the basis correction.", "The DFT code gives the quasiparticle levels and their correction for the basis, and our own scripts extrapolate them in k-points and interpolate them onto a denser mesh of k-points."]}, "run_times": {"this_property": ["G₀W₀@r²SCAN quasiparticle energies with their ground state, 2 runs (36 atoms, 1,074 bands, 100 eV screening cutoff): 47 s (9 k-points) and 1.9 min (18 k-points) on 16 vCPUs (AMD EPYC).", "r²SCAN single point with band energies, 2 runs (36 atoms, 24 k-points): 15 s (bands at 2 k-points) and 18 s (bands at 6 k-points) on 4 vCPUs (AMD EPYC).", "G₀W₀@r²SCAN quasiparticle energies without the basis correction, with their ground state (36 atoms, 18 k-points, 1,074 bands, 100 eV screening cutoff): 12 min on 4 vCPUs (Intel Xeon).", "G₀W₀@r²SCAN quasiparticle energies with the basis correction, with their ground state (36 atoms, 18 k-points, 759 bands, 100 eV screening cutoff): 11 min on 4 vCPUs (Intel Xeon).", "G₀W₀@r²SCAN quasiparticle energies with the basis correction and off-diagonal terms, with their ground state (36 atoms, 18 k-points, 759 bands, 100 eV screening cutoff): 5.8 min on 4 vCPUs (Intel Xeon).", "r²SCAN+SOC single point with band energies (36 atoms, 24 k-points, with a search for the band edges over many further k-points): 40 s on 16 vCPUs (AMD EPYC).", "Together these used 2.8 vCPU-hours."]}}